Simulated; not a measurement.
{"formula": "Ta2Rh4Zn3", "space_group": "C2/m", "property": "electric field gradients and quadrupole couplings", "method": {"name": "r²SCAN", "program": "dft", "known_error": "In our tests on 74 crystals, 83 quadrupole couplings of various elements lay typically 10% from the measured ones, and within 25% four times in five, though small ones can be far off."}, "notes": ["The gradients are for atoms at rest. Vzz is the tensor's principal value of largest size. A coupling is the size of eQVzz/h, for the isotope's tabulated quadrupole moment Q (Stone, IAEA, INDC(NDS)-0833, 2021). A site's number counts its element's sites in the structure's order.", "Spin–orbit coupling is left out, which can move the gradients at and beside Ta. In our tests it moved some heavy elements' by next to nothing, and Bi's in Bi₂Se₃ by over half."], "caution": "Some of these results are doubtful; see the notes after them.", "structure": {"cell": {"a": 8.134, "b": 3.991, "c": 8.177, "beta": 101.04}, "sites": [["Ta", "4i", 0.3274, 0, 0.7809], ["Rh", "4i", 0.0126, 0, 0.3294], ["Rh", "4i", 0.337, 0, 0.1099], ["Zn", "2a", 0, 0, 0], ["Zn", "4i", 0.3429, 0, 0.4436]], "relaxed_in": "r²SCAN", "starting_structure": "a calculated one from the Alexandria database"}, "values": {"sites": {"Ta": {"Vzz_1e21_V_per_m2": 14.1, "asymmetry": 0.16, "isotope": "181Ta", "quadrupole_coupling_size_MHz": 1077, "highest_NQR_line_MHz": 230}, "Rh1": {"Vzz_1e21_V_per_m2": -4.14, "asymmetry": 0.06}, "Rh2": {"Vzz_1e21_V_per_m2": -3.44, "asymmetry": 0.51}, "Zn1": {"Vzz_1e21_V_per_m2": -1.61, "asymmetry": 0.61, "Vzz_axis": "towards a neighbouring Rh", "isotope": "67Zn", "quadrupole_coupling_size_MHz": 4.74, "highest_NQR_line_MHz": 1.34}, "Zn2": {"Vzz_1e21_V_per_m2": -2.26, "asymmetry": 0.39, "Vzz_axis": "at 38° to its shortest bond (to Zn)", "isotope": "67Zn", "quadrupole_coupling_size_MHz": 6.68, "highest_NQR_line_MHz": 1.95}}}, "ground_state": {"method": "r²SCAN", "program": "dft", "energy_above_hull_meV_per_atom": 61, "magnetic_order": "none"}, "notes_on_the_results": {"notes": ["At Ta, Rh1 and Rh2, a coarser mesh of k-points may change the gradient by up to a quarter, or by 0.04 × 10²¹ V/m² where it is small."]}, "run_times": {"this_property": ["r²SCAN single point with electric field gradients, 2 runs (9 atoms): 20 s (1,440 k-points) and 41 s (3,072 k-points) on 16 vCPUs (AMD EPYC)."]}}